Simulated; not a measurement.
{"film": "Cu", "face": "Cu(111)", "precursor": "Cu(hfac)2", "co_reactants": ["SiH(CH3)3"], "abbreviations": {"Hhfac": "hexafluoroacetylacetone (enol), C5H2O2F6", "hfac": "hexafluoroacetylacetonate, C5HO2F6"}, "about": "A calculated cycle of thermal atomic layer deposition (ALD), in growth on one face of the film itself, so it says nothing of nucleation on another material. Its values are calculated, and use a measurement only where they say so. The precursor and the process may never have been tried, and volatility wasn't calculated. * marks an adsorbed species, (g) a gas and (s) a solid. Formulas show which atoms are joined, and no multiple bonds.", "caveat": "In rev-vdW-DF2's tests of this slab with Cl, CO and an adatom, a finer k-mesh than the energies' moved an energy of adsorption by up to 0.02 eV (1.4%), a wider cell (where the site was the same) by 0.03 eV (2.2%), and more held layers by 0.04 eV (3.0%), where the percentages are of those energies' mean size.", "series": ["Thermal ALD on Cu(111) with SiH(CH3)3, in which the metal's precursor changes", "Thermal ALD on Cu(111) from Cu(hfac)2, in which the co-reactant changes", "Thermal ALD from Cu(hfac)2 and SiH(CH3)3, in which the film or its face changes"], "conditions": "Cu(hfac)2 at 10 Pa for 2 s, then SiH(CH3)3 at 100 Pa for 10 s, each followed by 5 s in vacuum.", "method": {"slab": "The slab was cut from the crystal at rev-vdW-DF2's lattice (a = 3.608 Å), and is 6.2 Å thick, with its lowest 50% of atoms held.", "dft": "Plane-wave PAW DFT in our DFT code. Each adsorbed fragment and each step was calculated alone on a slab about 11 to 14 Å wide. Learned potentials proposed poses and paths, and rev-vdW-DF2 gave the structures and the adsorbates' harmonic vibrations. r²SCAN+rVV10, optB88-vdW and RPBE are single points on those. optB88-vdW is close kin to rev-vdW-DF2, so their agreement shows little. RPBE has no dispersion, and can leave a molecule unbound on those structures, which acts as a false barrier to its landing, so its kinetics means little for bulky precursors.", "network": "The steps were listed by rule: the loss of each ligand, the scissions of small fragments, chosen transfers of H and of ligands, and the ways to volatile products. A step outside that list may be faster. A metal complex or silane that any of our cycles doses is taken only in the pose in which it lands, even where a step makes it on the face. Some have a form that is lower by 0.2 to about 2 eV, so such a step can be far too slow. A larger ligand breaks down only by the one or two routes that a rough search with the learned potential PET-MAD found easiest, and takes H in one order. That choice matters: for one Ru precursor, adding other cycles' carbon fragments cut the growth 7 to 600 times, and the precursor's own deposition thousands of times.", "rates": "Harmonic transition-state theory, on the adsorbates' own modes less a saddle's lowest, with those under 50 cm⁻¹ raised to that, and ideal gases with their full entropy. There's no tunnelling, and equivalent paths count once. Diffusion and a molecule's landing in its adsorbed state are assumed to have no barrier. An atom joins or leaves a solid, with no barrier, as a bare adatom. On a flat face a lone one usually lies well above the solid, so the last ligand may leave more easily at a real step or island. A metal atom can also do so with one of the face's O, as at a kink, and in a further run with one halogen. Either can give etching, which may or may not be real. Where DFT's layers of a compound film's own elements, or of Al or Zn, gather into islands, atoms also pass straight between those and the solids, which can speed etching as well as growth, though a step's values are a lone adatom's. Other atoms first have to leave theirs.", "simulation": "Our own mean-field rate equations, with 15 sites a nm² and nothing fitted to measurements, ran from the clean face for up to 100 cycles. Residues can go on building up for thousands, so even a growth that isn't marked as still changing may later fall, or stop. By-products never return, one with a metal, Si or B but no C or H leaves no faster than its vapour pressure in that functional allows (where it isn't also a reactant, and the calculated solids and 100 Pa of O2 can make it up; RPBE's is often many powers of ten above the others', and can give false etching), and the face keeps its structure. In a cycle, residues stay on top and block the face, and a solid that their chemical potentials favour is only noted. The precursor was also run by itself, on the steps that all its cycles on this face share, and once more with its metal's carbides, nitrides, oxides and phosphides free to grow and one atomic layer of the film within reach. Any carbon of its own can also become graphite, with no barrier, in a third such run, and in no other. In those three its own O, and its N except on a nitride, are crowded as its other fragments are. No other solid has a surface of its own, so the model can miss the growth of an oxide that ends a real window. The cycles ended sooner only where they repeated exactly, or were very slow to integrate. Any others are marked as still changing if their deposit varied by over 5% plus 0.005 atoms a nm² in the last 30, unless they swing. A swing's mean can depend on the time steps. Si or B that nothing takes up stays adsorbed, so its dose limits itself by assumption. Bare foreign adatoms that are under 1e-20 a site name no solid, unless the face also holds islands of them, or bare carbon chains.", "crowding": "A fragment's binding weakens as in DFT's layers of it, or of one with the same two or more atoms other than H, and steeply beyond the densest, which a small cell can make too sharp for a large ligand. Any other, and NH3, is raised by the layer's spreading pressure times its van der Waals footprint, and if it's volatile by at most its binding. Any attraction in DFT's layers is left out, unless single atoms gather into islands. A gas with a calculated vapour pressure counts as volatile above 1e-4 Pa, a sharp switch that can itself start or stop the growth. Only this cycle's own layers lend their curves, so another cycle on this face may crowd the same fragment differently. A molecule that may lie on top of the layer takes almost no room, so one that evaporates slowly can pile up past a layer. A metal complex's saddle is raised as its reactants are, and any other by the mean of its two sides. There are no hydrogen bonds between unlike species, so NH3 and H2O are hindered too much. In 5678 of our rev-vdW-DF2 calculations of a fragment or a saddle in a layer of another, made after this rule was chosen, the mean rise was 0.52 eV, and 0.80 eV by this rule, whose mean error was 0.50 eV (77% of the rises' mean size). 40% of those layers were of O, CO, Cl or F, and 75% on pure metals. A full layer can jam, since a step's products need their whole size in it, which can give a false lack of growth. Growth can be very sensitive to those sizes: making one residue 7% smaller cut one cycle's a hundredfold, and giving fragments that differ only in H their own sizes, in place of one, moved some onsets by over 200 K, in several functionals alike. The model also assumes that H crowds only H, that bare metal atoms crowd only each other, that a co-reactant's own O, N, halogen, Si, B, Al or Zn species crowd only each other (but for O beside a halide or oxide precursor), and that all the rest crowd each other. In DFT's layers those groups do crowd each other. The assumption stands in for a real layer's defects and for reactions on top of it, so the groups' amounts can add up to more than a real face holds. One further run has a single group. Where a layer was calculated in two cells, and its lone fragment binds more strongly in the wider one than in the narrower, that gain is left out, as is any smaller repulsion."}, "checks_against_measurements": ["This model missed our pass mark against published processes (70% of each outcome right, and temperatures within 50 K, better than guessing their median and 75% in order). So did an earlier version, whose cases guided its changes. It ran at its own doses, on flat faces, and is fitted to no case, but wasn't built blind to any. Growth counted, self-limited or not, at any temperature that the paper tried, unless one foreign solid stayed favoured. The figures are rev-vdW-DF2's. Its new cases are too few for a pass. Of 6 processes that grew the metal, it grew it in 3, but all of those are just old cases with one more dose. In 6 that grew an oxide or a nitride, it grew no metal, but nothing else either. For 7 precursors, its temperatures of decomposition were a mean 219 K from the published ones (42% of the absolute temperature; +162 K with its sign), or 120 K (23%; +40 K) if their carbon can become graphite, against 85 K for guessing their median. Many of the published ones are only upper bounds, and one is disputed. On the old cases, which are no test of the changes, it grew the metal in 19 of the 24 that did (RPBE in 4, and rev-vdW-DF2 in 2 if every adsorbate crowds every other), and wrongly in 3 of the 11 that didn't. It was off by 78 K (16%; +58 K) in 18 lowest reported temperatures of growth, against 47 K for guessing, and by 267 K (50%; +255 K) in 8 of decomposition, or 126 K (24%; +37 K) with graphite, against 86 K. Temperatures outside 50 to 650 °C count as those ends, and without graphite 9 of the 15 precursors didn't decompose below 650 °C. Most of the processes that grew the metal burn the ligands of Ru, Rh or Ir, and none confirms the model's growth from a chloride, or of a silicide or an aluminide.", "The model also missed our pass mark on published processes for Co, Cu, Ni, Pt, W and four nitrides, with no silicide or aluminide among them. They were listed beforehand, but the model was then changed after runs on closely related cycles, and a few weren't calculated. In rev-vdW-DF2 it grew the metal in 13 of 15 that did (7 if every adsorbate crowds every other, and 4 in RPBE), though two of those were only a Cu precursor's own decomposition. The count stayed at 13 until more of nitrogen's steps were added, which made it 14, but that came after these results had been seen, so the gain is no test. It grew the metal in just 2 of 12 more that had been set aside as poorer tests. It grew a conducting nitride in 2 of 10 that did, and only from 450 °C. Of 28 that gave an oxide, another nitride or nothing, it wrongly grew the conductor in 11 (4 with that crowding), and nothing in 14. With O₂ or O₃ as the only co-reactant, all 12 processes of Co, Cu, Ni and W really gave oxides, but it gave the metal in 7. It was off by a mean 122 K (23% of the absolute temperature; +89 K with its sign) in 11 lowest reported temperatures of growth, most of all on the nitrides, against 79 K for guessing their median. In 11 temperatures of decomposition, many only bounds and none on Cu or Ni, it was off by 264 K (51%; +264 K), or 135 K (26%; +84 K) with graphite, against 66 K. Those figures count as 650 °C the 2 that didn't grow below that, and the 7 that didn't decompose (1 with graphite).", "Against the tabulated enthalpies of 26 whole reactions of 12 precursors (halides, carbonyls and RuO₄), for each molecule of precursor, the mean absolute error was 1.57 eV (47% of the mean size) in rev-vdW-DF2, 1.59 (47%) in r²SCAN+rVV10, 1.94 (57%) in optB88-vdW and 1.76 (52%) in RPBE. Every one was too far uphill in every method, so the methods' spread doesn't show this error. VASP repeated three of them in all but RPBE, and was a further 0.05 to 0.36 eV uphill (2% to 13% of the error). In rev-vdW-DF2, 93 differences between them of over 0.3 eV (5.1 on average) were 15% off, and 95% had the right sign. So rev-vdW-DF2 missed our pass mark (0.5 eV and 15%). For 3 that burn two precursors' ligands, the mean absolute error was 5.53 eV (8.9% of the mean size) in rev-vdW-DF2, 4.46 (7.1%) in r²SCAN+rVV10, 5.67 (9.1%) in optB88-vdW and 4.88 (7.8%) in RPBE. So rev-vdW-DF2 missed our pass mark (the same).", "Against 15 barriers of small molecules on Ru, Rh, Ir and NiAl, derived from measurements (three are those of functionals that match molecular beams, one of them RPBE), the mean absolute error was 0.41 eV (46% of the mean size) in rev-vdW-DF2, 0.50 (55%) in r²SCAN+rVV10, 0.35 (39%) in optB88-vdW and 0.16 (18%) in RPBE. On average rev-vdW-DF2 put the 7 from the gas 0.56 eV (77%) too low, the 5 splittings on the surface 0.29 eV (31%) too low and the 3 recombinations 0.28 eV (22%) too high. In rev-vdW-DF2, 29 differences between them of over 0.2 eV (0.87 on average) were 58% off, and 86% had the right sign. So rev-vdW-DF2 missed our pass mark (0.2 eV and 25%, with differences under 50% off and 85% right in sign). RPBE met it. Trends between faces are barely tested. No measured case had a halogen, a precursor or a large ligand, or was on Mo or a silicide.", "Against 9 binding energies of H, O and small molecules on Ru, Rh and Ir, derived from measurements, the mean absolute error was 0.33 eV (29% of the mean size) in rev-vdW-DF2, 0.49 (43%) in r²SCAN+rVV10, 0.33 (29%) in optB88-vdW and 0.29 (25%) in RPBE. In rev-vdW-DF2, all of them were too strong. RPBE's error is mostly that of NH₃ and two alkanes, which it binds too weakly or not at all. In rev-vdW-DF2, 7 differences between them of over 0.2 eV (0.61 on average) were 25% off, and 100% had the right sign. So rev-vdW-DF2 missed our pass mark (0.2 eV and 25%, with differences under 50% off and 85% right in sign). Trends between faces are barely tested. No measured case had a halogen, a precursor or a large ligand, or was on Mo or a compound."], "this_network": {"fragments": 95, "steps": {"with a saddle": 130, "with an estimated top": 7, "dropped, since a fragment of theirs falls apart by itself": 1}, "layers": 15}, "how_steps_are_given": "Each functional's list is the reaction energy and the barrier (electronic, in eV), and log10 of the rate constant per second at 200, 300 and 400 °C. All are for the bare face, and count from reactants that lie apart, so crowding changes them. A rate is the constant times each reactant's coverage, and a landing's is for one site at its dose's pressure. The bonds and the prefactor are rev-vdW-DF2's, and the prefactor goes with the electronic barrier at 300 °C. The lists of fastest steps rank only scissions, chosen transfers and desorption, and not additions or most other reverse steps, which may be faster.", "cycle": {"simulation": "rev-vdW-DF2's at 75 °C", "outcome": "self-limited growth", "its last cycle's balance for each Cu atom, to two figures, without traces but with side reactions, which an endless supply of gas can make huge": "Cu(hfac)2(g) + 1.1 SiH(CH3)3(g) → Cu(s) + 1.1 Si(CH3)3(OC(CF3)(CHC(CF3)(O)))(g) + 0.88 Hhfac(g) + 0.12 H2(g)", "route": "One closed route along that cycle's net flows, for one unit of Cu. Others run beside it, so its net reaction needn't be the balance.", "net": {"reaction": "Cu(hfac)2(g) + SiH(CH3)3(g) → Cu(s) + Si(CH3)3(OC(CF3)(CHC(CF3)(O)))(g) + Hhfac(g)", "electronic energy, and free energy at 200, 300 and 400 °C with each gas at 1 bar, in eV": {"rev-vdW-DF2": [-1.58, -1.68, -1.71, -1.75], "r²SCAN+rVV10": [-1.37, -1.47, -1.5, -1.54], "optB88-vdW": [-1.5, -1.6, -1.63, -1.67], "RPBE": [-1.2, -1.29, -1.33, -1.36]}, "agreement": "The functionals agree on the sign at 300 °C, where they differ by up to 0.38 eV, or 25% of its mean size.", "by_other_methods": {"about": "Enthalpy at 298 K, partly from measurement. The gases and the solid's free atoms are in each method, in Gaussians, with rev-vdW-DF2's vibrations. The atoms condense by their elements' measured enthalpies of sublimation (CRC Handbook, 2000), and a compound forms from its elements in rev-vdW-DF2. It has no spin–orbit coupling, whose lowering of a heavy atom would put deposition further downhill. No rate or simulation uses it. Against the tabulated enthalpies of 12 reductions of gaseous halides and oxides by H₂, the mean absolute error was 0.46 eV (20% of the mean size) in ωB97M-V, 0.55 (23%) in ωB97M(2) and 0.35 (15%) in CCSD(T). So ωB97M-V missed our pass mark (0.5 eV and 15%). On the 26 reactions by which the slabs' methods were checked, the mean absolute error was 0.72 eV (21% of the mean size) in ωB97M-V, 0.85 (25%) in ωB97M(2) and 0.32 (9.4%) in CCSD(T). On the 3 that burn ligands, the mean absolute error was 1.68 eV (2.7% of the mean size) in ωB97M-V, 1.68 (2.7%) in ωB97M(2) and 0.32 (2.1%) in CCSD(T) (on the 1 that gave a value). No scored case had Rh or Ir.", "enthalpy_at_25_°C_eV": {"ωB97M-V": -1.42, "ωB97M(2)": -1.46}}}, "doses": [{"dose": "Cu(hfac)2", "sum": "Cu(hfac)2(g) + Si(CH3)3* → Cu(s) + Si(CH3)3(OC(CF3)(CHC(CF3)(O)))(g) + hfac*", "steps": [{"step": "Cu(hfac)2(g) → Cu(hfac)2*", "rev-vdW-DF2": [-1.65, 0.0, 3.6, 3.5, 3.5], "r²SCAN+rVV10": [-2.08, 0.0, 3.6, 3.5, 3.5], "optB88-vdW": [-2.04, 0.0, 3.6, 3.5, 3.5], "RPBE": [0.42, 0.42, -5.9, -4.9, -4.2]}, {"step": "Cu(hfac)2* → Cu(hfac)* + hfac*", "rev-vdW-DF2": [0.04, 0.1, 11.5, 11.7, 11.9], "r²SCAN+rVV10": [-0.01, 0.11, 11.4, 11.6, 11.8], "optB88-vdW": [0.16, 0.16, 11.6, 11.8, 11.9], "RPBE": [-0.17, 0.04, 12.1, 12.2, 12.3], "bonds_at_the_saddle": "Cu–O 2.46 Å", "log10_prefactor": 12.6}, {"step": "Cu(hfac)* → Cu* + hfac*", "rev-vdW-DF2": [0.62, 0.69, 5.7, 7.0, 7.9], "r²SCAN+rVV10": [0.56, 0.67, 5.9, 7.1, 8.0], "optB88-vdW": [0.59, 0.63, 6.4, 7.5, 8.3], "RPBE": [1.07, 1.07, 1.6, 3.6, 5.0], "bonds_at_the_saddle": "Cu–O 3.89 Å", "log10_prefactor": 13.0}, {"step": "hfac* + Si(CH3)3* → Si(CH3)3(OC(CF3)(CHC(CF3)(O)))*", "rev-vdW-DF2": [-0.46, 0.97, 1.3, 3.1, 4.3], "r²SCAN+rVV10": [-0.57, 0.97, 1.4, 3.1, 4.3], "optB88-vdW": [-0.53, 0.95, 1.6, 3.3, 4.4], "RPBE": [0.24, 1.86, -8.1, -4.8, -2.4], "bonds_at_the_saddle": "Si–O 2.22 Å", "log10_prefactor": 11.6}, {"step": "Si(CH3)3(OC(CF3)(CHC(CF3)(O)))* → Si(CH3)3(OC(CF3)(CHC(CF3)(O)))(g)", "rev-vdW-DF2": [0.79, 0.79, 11.4, 12.8, 13.1], "r²SCAN+rVV10": [1.55, 1.55, 3.3, 6.1, 8.1], "optB88-vdW": [1.01, 1.01, 9.1, 10.9, 12.2], "RPBE": [-1.7, 0.0, 13.0, 13.1, 13.1], "log10_prefactor": 19.8}, {"step": "Cu* → Cu(s)", "reaction_energy_eV": {"rev-vdW-DF2": -0.81, "r²SCAN+rVV10": -0.97, "optB88-vdW": -0.76, "RPBE": -0.7}}]}, {"dose": "SiH(CH3)3", "sum": "hfac* + SiH(CH3)3(g) → Hhfac(g) + Si(CH3)3*", "steps": [{"step": "SiH(CH3)3(g) → SiH(CH3)3*", "rev-vdW-DF2": [-0.54, 0.0, 5.0, 4.9, 4.9], "r²SCAN+rVV10": [-0.7, 0.0, 5.0, 4.9, 4.9], "optB88-vdW": [-0.63, 0.0, 5.0, 4.9, 4.9], "RPBE": [0.19, 0.19, 0.1, 0.7, 1.1]}, {"step": "SiH(CH3)3* → Si(CH3)3* + H*", "rev-vdW-DF2": [-0.15, 0.28, 9.6, 10.0, 10.2], "r²SCAN+rVV10": [-0.37, 0.18, 10.6, 10.8, 11.0], "optB88-vdW": [-0.05, 0.35, 8.7, 9.3, 9.7], "RPBE": [0.16, 0.52, 6.9, 7.8, 8.4], "bonds_at_the_saddle": "Si–H 1.89 Å", "log10_prefactor": 12.4}, {"step": "hfac* + H* → Hhfac*", "rev-vdW-DF2": [0.1, 0.88, 4.4, 6.0, 7.1], "r²SCAN+rVV10": [0.54, 1.17, 1.4, 3.5, 5.0], "optB88-vdW": [0.1, 0.91, 4.1, 5.8, 6.9], "RPBE": [-0.38, 0.68, 6.5, 7.8, 8.6], "bonds_at_the_saddle": "O–H 1.37 Å", "log10_prefactor": 13.7}, {"step": "Hhfac* → Hhfac(g)", "rev-vdW-DF2": [0.47, 0.47, 12.9, 13.1, 13.1], "r²SCAN+rVV10": [0.67, 0.67, 10.7, 11.8, 12.5], "optB88-vdW": [0.66, 0.66, 10.8, 11.9, 12.6], "RPBE": [-0.35, 0.0, 13.0, 13.1, 13.1], "log10_prefactor": 17.2}]}]}, "competing_reactions": {"fastest_steps_of_each_reactant_and_ligand": {"Cu(hfac)2*": [{"step": "Cu(hfac)2* → Cu(hfac)* + hfac*", "values": "as above"}, {"step": "Cu(hfac)2* + H* → Cu(hfac)* + Hhfac*", "rev-vdW-DF2": [0.15, 5.1, 6.6, 7.7], "r²SCAN+rVV10": [0.53, 1.07, 2.7, 4.6, 6.0], "optB88-vdW": [0.25, 0.87, 4.8, 6.3, 7.4], "RPBE": [-0.54, 0.67, 6.9, 8.1, 8.9], "bonds_at_the_saddle": "Cu–O 2.40 Å, O–H 1.35 Å", "log10_prefactor": 14.0}, {"step": "Cu(hfac)2* → Cu(CF3C(O)CC(CF3)O)(hfac)* + H*", "rev-vdW-DF2": [0.36, 1.22, 1.7, 3.6, 5.0], "r²SCAN+rVV10": [0.08, 1.09, 3.0, 4.7, 5.9], "optB88-vdW": [0.46, 1.32, 0.6, 2.7, 4.2], "RPBE": [0.94, 1.64, -2.8, -0.1, 1.8], "bonds_at_the_saddle": "C–H 1.66 Å", "log10_prefactor": 14.3}, {"step": "Cu(hfac)2* → Cu(hfac)2(g)", "rev-vdW-DF2": [1.65, 1.65, 0.3, 3.3, 5.3], "r²SCAN+rVV10": [2.08, 2.08, -4.2, -0.5, 2.1], "optB88-vdW": [2.04, 2.04, -3.8, -0.1, 2.4], "RPBE": [-0.42, 0.0, 13.0, 13.1, 13.1], "log10_prefactor": 17.8}], "SiH(CH3)3*": [{"step": "SiH(CH3)3* → SiH(CH3)3(g)", "rev-vdW-DF2": [0.54, 0.54, 10.0, 10.9, 11.4], "r²SCAN+rVV10": [0.7, 0.7, 8.4, 9.5, 10.3], "optB88-vdW": [0.63, 0.63, 9.1, 10.1, 10.8], "RPBE": [-0.19, 0.0, 13.0, 13.1, 13.1], "log10_prefactor": 15.6}, {"step": "SiH(CH3)3* → Si(CH3)3* + H*", "values": "as above"}, {"step": "SiH(CH3)3* → SiH(CH3)2* + CH3*", "note": "Its top isn't a converged saddle, but is held where a learned potential's was.", "rev-vdW-DF2": [0.53, 1.16, -0.5, 1.5, 3.0], "r²SCAN+rVV10": [0.23, 0.94, 1.7, 3.4, 4.6], "optB88-vdW": [0.69, 1.3, -2.0, 0.3, 1.9], "RPBE": [0.96, 1.68, -6.1, -3.1, -0.9], "log10_prefactor": 11.7}], "hfac*": [{"step": "hfac* → CF2C(O)CHC(CF3)O* + F*", "rev-vdW-DF2": [0.14, 0.92, 3.3, 4.9, 6.0], "r²SCAN+rVV10": [-0.16, 0.85, 4.0, 5.5, 6.5], "optB88-vdW": [0.12, 0.87, 3.8, 5.3, 6.4], "RPBE": [0.69, 1.33, -1.2, 1.2, 2.9], "bonds_at_the_saddle": "C–F 1.93 Å", "log10_prefactor": 13.0}, {"step": "hfac* → CF3C(O)CC(CF3)O* + H*", "rev-vdW-DF2": [0.37, 1.15, 1.7, 3.6, 4.9], "r²SCAN+rVV10": [0.22, 1.15, 1.8, 3.6, 4.9], "optB88-vdW": [0.46, 1.26, 0.6, 2.6, 4.1], "RPBE": [0.62, 1.3, 0.2, 2.3, 3.8], "bonds_at_the_saddle": "C–H 1.70 Å", "log10_prefactor": 13.7}]}, "the_precursor_alone": {"about": "One dose and purge of the precursor on the clean face at 400 °C, in rev-vdW-DF2's simulation.", "gases_given_off_less_taken_up_per_nm2": {"Cu(hfac)2(g)": -2.0, "HF(g)": 1.2, "Hhfac(g)": 1.1, "C2H2(g)": 0.13, "H2(g)": 0.056, "C2H4(g)": 0.018}, "left_on_each_nm2": {"CF3C(O)CC(CF3)O*": 2.5, "F*": 0.67, "CCO*": 0.62}, "one_of_its_routes": "Cu(hfac)2(g) → Cu(s) + Hhfac(g) + CF3C(O)CC(CF3)O*", "steps": [{"step": "Cu(hfac)2(g) → Cu(hfac)2*", "values": "as above"}, {"step": "Cu(hfac)2* → Cu(hfac)* + hfac*", "values": "as above"}, {"step": "Cu(hfac)* → Cu* + hfac*", "values": "as above"}, {"step": "hfac* → CF3C(O)CC(CF3)O* + H*", "values": "as above"}, {"step": "hfac* + H* → Hhfac*", "values": "as above"}, {"step": "Hhfac* → Hhfac(g)", "values": "as above"}, {"step": "Cu* → Cu(s)", "values": "as above"}]}, "by_thermodynamics": {"about": "Each reactant's most favourable overall reaction by itself or with the film, whatever its rate, among the calculated solids and this network's gases, by rev-vdW-DF2's free energy at 300 °C.", "Cu(hfac)2": {"reaction": "4 Cu(s) + Cu(hfac)2(g) → 5 CuF2(s) + 8 C(s) + 2 CO2(g) + 2 HF(g)", "electronic energy, and free energy at 200, 300 and 400 °C with each gas at 1 bar, in eV": {"rev-vdW-DF2": [-5.39, -7.35, -7.71, -8.06], "r²SCAN+rVV10": [-7.94, -9.89, -10.25, -10.61], "optB88-vdW": [-6.79, -8.75, -9.11, -9.46], "RPBE": [-3.96, -5.91, -6.27, -6.63]}, "agreement": "The functionals agree on the sign at 300 °C, where they differ by up to 3.98 eV, or 48% of its mean size."}, "SiH(CH3)3": {"reaction": "SiH(CH3)3(g) → SiC(s) + H2(g) + 2 CH4(g)", "electronic energy, and free energy at 200, 300 and 400 °C with each gas at 1 bar, in eV": {"rev-vdW-DF2": [-0.45, -1.55, -1.74, -1.93], "r²SCAN+rVV10": [-0.39, -1.49, -1.69, -1.88], "optB88-vdW": [-0.4, -1.51, -1.7, -1.89], "RPBE": [-0.05, -1.16, -1.35, -1.54]}, "agreement": "The functionals agree on the sign at 300 °C, where they differ by up to 0.39 eV, or 24% of its mean size."}}, "decomposition_in_the_gas": {"method": "Single points in Gaussian bases in our DFT code, on PBE0-D3(BJ) structures, for the single steps that a search with the learned potential OrbMol-v2 found likeliest. Saddles have transition-state theory's rates, and bonds that break without one a ceiling, from rejoining at every collision. The rates are for 10 Pa of the vapour in 100 Pa of N2, and are forward ones alone, so less is lost where the products rejoin. Surfaces, chains and routes of several steps aren't counted, and can be far faster. Against 5 measured rates of silanes' and aluminium alkyls' eliminations at high pressure, the rates were off by a mean factor of 18.1 in ωB97M-V, 19.8 in PBE0-D3(BJ) and 86.0 in r²SCAN-D4. As free-energy barriers, in ωB97M-V, 8 differences between them of over 0.2 eV (0.68 on average) were 29% off, and 100% had the right sign. So ωB97M-V missed our pass mark (tenfold, with differences under 50% off and 85% right in sign). No transition metal's rate was checked, nor the slowing at low pressure. These rates aren't in the simulation.", "Cu(hfac)2": {"fastest_at_400_°C": "Cu(hfac)2 → Cu(hfac) + hfac", "log10 of a ceiling on the calculated channels' forward rate per second at 200, 300 and 400 °C": {"ωB97M-V": [-12.0, -6.1, -2.0], "PBE0-D3(BJ)": [-12.3, -6.5, -2.4], "r²SCAN-D4": [-9.9, -5.6, -2.3], "ωB97M(2)": [-8.6, -3.4, 0.3]}}, "SiH(CH3)3": {"fastest_at_400_°C": "SiH(CH3)3 → Si(CH3)2 + CH4", "log10 of the calculated channels' forward rate per second at 200, 300 and 400 °C": {"ωB97M-V": [-21.5, -15.3, -10.8], "PBE0-D3(BJ)": [-20.0, -14.0, -9.5], "r²SCAN-D4": [-19.3, -13.0, -8.4], "ωB97M(2)": [-22.0, -15.7, -11.0], "CCSD(T)": [-21.1, -14.9, -10.3]}}}}, "simulated_growth": {"about": "Simulated every 25 °C. Growth is the metal's atoms a nm² in the last cycle, and counts from 0.15. It's unlimited, as in chemical vapour deposition, if it's over 30 or if a dose of the precursor by itself still deposits over a quarter as much after 200 to 1,900 s of it, on the shared steps, which lack any traps or routes that this cycle's add. That deposit may then still be changing, by tenfold or more. What one reactant deposits otherwise is named at about that share, and etching is a net loss of the metal. Such rates assume an endless supply of gas. Self-limited growth needn't be saturated, since the cycle may clear the residues that stop a reactant by itself. A window is where growth is self-limited, the metal's share of the deposit is within 9 at.% of the film's, the precursor doesn't go on depositing with its residues, and no foreign solid is named. One is named only if it's favoured at the end of every dose (in unlimited growth, of the precursor's), among the elements and the incomplete set of compounds, nearly all binary, that were calculated. The face also has to hold over one atom a nm² of each of its foreign elements, even if only in whole ligands, so a solid may be favoured within a window too. Of several, the one that gains most for each of its atoms is named, though another may be more stable. Wherever growth passed those tests as self-limited, up to five cycles were also run with the precursor's dose 100 times as long, and likewise with that of any co-reactant with Al or Zn. The precursor's part of a deposit is its metal, and that co-reactant's is all the rest. Unless that part was then under 4.5 atoms a nm², or under 7.5 times the usual growth, whole runs followed with the dose 10 and 100 times as long, and one that swings gives its mean. A rise from one length to the next is steep if each usual dose's length adds over 0.15 atoms a nm², and over a quarter of the usual growth. Growth doesn't count as self-limited where that part passes 45 atoms a nm² (80 for the precursor on a metal, with a co-reactant of Si or B, or with one of Al or Zn where the precursor alone deposits under 0.15) with or after a steep rise, even if it then levels off. Where the hundredfold dose gave under 45, but over 13.5 and over 22.5 times the usual growth, a dose 1,000 times as long was run too, which counts only if its own rise is steep. All those runs start from the clean face, which a longer dose can poison sooner, so a rise can be missed. The amounts are given up to 400 °C, and not for the further runs. All four functionals put every checked deposition from a halide, a carbonyl or RuO4 too far uphill, by about half of its enthalpy's mean size, so a lack of growth, or etching, may be false even where they agree.", "doubt": "As the precursor lands, a ligand already lets go of much of its hold on the metal, so its binding includes that, and its first barriers aren't those of the whole molecule. Whether a search finds such a form is partly chance, and can make similar precursors' binding differ by over 2 eV. The precursor's carbon has no sink in the model's main runs, so any that stays shuts the face, and limits the growth by assumption. A lack of deposition by the precursor alone, or a window's upper end, is therefore no sign that it's stable. In the other limit, if its carbon can also become graphite with no barrier, which may be too easy, the precursor alone still stops up to 650 °C in rev-vdW-DF2. Other residues, or fragments that don't reach bare C, can still shut the face, so that is no sign of stability either. Whether rev-vdW-DF2 has a window rests on which adsorbates are assumed to crowd each other.", "rev-vdW-DF2": {"outcomes": {"50 to 100 °C": "self-limited growth", "125 to 175 °C": "self-limited growth, with solid C favoured", "200 to 650 °C": "no growth of Cu, with solid C favoured"}, "°C": [100, 150, 200, 250, 300, 350, 400], "Cu in a cycle": [1.9, 1.4, 0.11, 0, 0, 0, 0], "Cu from the precursor alone, with no sink for its carbon": [0, 0, 0, 0, 0, 0, 0], "Cu from the precursor alone, if its residues can form solids, and its carbon graphite, with no barrier": [0, 0, 0, 0, 0, 0, 0], "still_changing_in_the_last_cycle": "175 to 275 °C", "earlier_cycles_that_did_grow_where_the_last_doesn't,_if_ten_or_more": {"200 °C": 94, "225 °C": 66, "250 °C": 54, "275 °C": 27, "300 °C": 11}, "C left in broken ligands by its first dose": [3.1, 10, 14, 14, 14, 14, 14]}, "r²SCAN+rVV10": {"outcomes": {"50 to 75 °C": "self-limited growth", "100 °C": "no growth of Cu", "125 to 250 °C": "self-limited growth, with solid C favoured", "275 to 650 °C": "no growth of Cu, with solid C favoured"}, "°C": [100, 150, 200, 250, 300, 350, 400], "Cu in a cycle": [0.13, 0.95, 1.3, 0.24, 0, 0, 0], "Cu from the precursor alone, with no sink for its carbon": [0, 0, 0, 0, 0, 0, 0], "Cu from the precursor alone, if its residues can form solids, and its carbon graphite, with no barrier": [0, 0, 0, 0, 0, 0, 0], "still_changing_in_the_last_cycle": "75 to 125 and 225 to 275 °C", "earlier_cycles_that_did_grow_where_the_last_doesn't,_if_ten_or_more": {"100 °C": 75, "275 °C": 41}, "C left in broken ligands by its first dose": [3.9, 11, 14, 14, 12, 11, 10]}, "optB88-vdW": {"outcomes": {"50 to 100 °C": "self-limited growth", "125 to 200 °C": "self-limited growth, with solid C favoured", "225 to 650 °C": "no growth of Cu, with solid C favoured"}, "°C": [100, 150, 200, 250, 300, 350, 400], "Cu in a cycle": [1.6, 1.1, 0.51, 0, 0, 0, 0], "Cu from the precursor alone, with no sink for its carbon": [0, 0, 0, 0, 0, 0, 0], "Cu from the precursor alone, if its residues can form solids, and its carbon graphite, with no barrier": [0, 0, 0, 0, 0, 0, 0], "still_changing_in_the_last_cycle": "125 to 225 °C", "earlier_cycles_that_did_grow_where_the_last_doesn't,_if_ten_or_more": {"225 °C": 87, "250 °C": 41, "275 °C": 25, "300 °C": 15}, "C left in broken ligands by its first dose": [0.4, 4.8, 12, 14, 14, 14, 13]}, "RPBE": {"outcomes": {"50 to 400 °C": "no growth of Cu", "425 to 650 °C": "no growth of Cu, with solid Cu15Si4 favoured"}, "°C": [100, 150, 200, 250, 300, 350, 400], "Cu in a cycle": [0, 0, 0, 0, 0, 0, 0], "Cu from the precursor alone, with no sink for its carbon": [0, 0, 0, 0, 0, 0, 0], "Cu from the precursor alone, if its residues can form solids, and its carbon graphite, with no barrier": [0, 0, 0, 0, 0, 0, 0], "C left in broken ligands by its first dose": [0, 0, 0, 0, 0, 0, 0], "at_400_°C_where_the_cycles_give_no_growth": {"left_on_each_nm2": {"Si*": 0.57}, "most_limiting_step": "hfac* → CF3C(O)CC(CF3)O* + H*, in the dose and purge of Cu(hfac)2. Its barrier on the bare face is 1.30 eV. Made ten times faster both ways, it raises the growth a few cycles later from 0.00011 to 0.0002, the most of 37 tried that pile up no residue. Over the last 20 of 200 more cycles the mean growth is 0.00018 with that haste, and 0.00011 without."}}, "rev-vdW-DF2, if every adsorbate crowds every other": {"50 to 100 °C": "no growth of Cu", "125 to 225 °C": "self-limited growth, with solid C favoured", "250 to 650 °C": "no growth of Cu, with solid C favoured"}}, "one_simulated_cycle": {"about": "Cycle 100 of rev-vdW-DF2's simulation at 75 °C, on each nm². Only the largest amounts are given.", "doses": [{"dose": "Cu(hfac)2", "gases_given_off_less_taken_up": {"Si(CH3)3(OC(CF3)(CHC(CF3)(O)))(g)": 1.8, "Cu(hfac)2(g)": -1.6, "SiH(CH3)3(g)": 0.15}, "left_after_its_purge": {"hfac*": 2.1, "F*": 0.73, "Si(CH3)3*": 0.56, "CCO*": 0.4, "CF3C(O)CC(CF3)O*": 0.2, "Si(CH3)2(OC(CF3)(CHC(CF3)(O)))*": 0.057}}, {"dose": "SiH(CH3)3", "gases_given_off_less_taken_up": {"SiH(CH3)3(g)": -2.0, "Hhfac(g)": 1.4, "H2(g)": 0.19, "CH4(g)": 0.0071, "SiH2(CH3)2(g)": 0.0071, "Si(CH3)3(OC(CF3)(CHC(CF3)(O)))(g)": 0.0064, "HF(g)": 0.0062}, "left_after_its_purge": {"Si(CH3)3*": 2.5, "F*": 0.78, "hfac*": 0.76, "CCO*": 0.4, "Si(CH3)2(OC(CF3)(CHC(CF3)(O)))*": 0.055}}]}, "simulated_window_up_to_400_°C": {"rev-vdW-DF2": "50 to 100 °C", "r²SCAN+rVV10": "50 to 75 °C", "optB88-vdW": "50 to 100 °C", "RPBE": "none", "agreement": "The functionals disagree on whether there is one.", "rev-vdW-DF2, if every adsorbate crowds every other": "none", "what the precursor's own deposition leaves of each window if its carbon can also become graphite with no barrier": {"rev-vdW-DF2": "50 to 100 °C", "r²SCAN+rVV10": "50 to 75 °C", "optB88-vdW": "50 to 100 °C"}, "self-limited growth, without the window's other conditions": {"rev-vdW-DF2": "50 to 175 °C", "r²SCAN+rVV10": "50 to 75 and 125 to 250 °C", "optB88-vdW": "50 to 200 °C", "RPBE": "none"}}}